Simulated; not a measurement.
{"formula": "BaTm2CuO5", "space_group": "Pnma", "property": "the electronic and static permittivities, Born charges and optical vibrations at Γ", "method": {"name": "the dielectric response, starting from the crystal as relaxed in PBE0", "program": "Our DFT code and perhaps", "run_in": "PBE0", "as_run": ["Our DFT code calculated the response to a field by perturbation theory in PBE0, for the relaxed crystal, in its magnetic order and averaged over that order's domains."], "by_quantity": ["birefringence: PBE0, of the electrons alone, at long wavelengths; in size", "refractive index: PBE0, of the electrons alone, at long wavelengths"], "in_general": "Perturbation theory gives the electronic permittivity and, except in most magnets, the Born charges. Where it can't take the ground state's functional, another stands in. Harmonic vibrations give the ions' part. Against measurements, r²SCAN's electronic permittivity was typically 5% off (HSE06's 2%), at worst 31% high or 66% low, and the top frequency 3%. Across 120 crystals, r²SCAN's static permittivity was typically 4% off below 20, and 21% above. Our DFT code gives the electrons' response and force constants. A repeat uses VASP. Our own scripts take slopes where runs give only forces or Berry phases, impose symmetry and sum rules, find the modes, and apply Gonze and Lee's formulas.", "caveats": ["Our PAW files hold the 4f electrons of Tm in the core, as those of a trivalent ion, so its 4f moments and levels are left out unless a method treats that shell by name."]}, "structure": {"cell": {"a": 12.004, "b": 5.589, "c": 7.055}, "sites": [["Ba", "4c", 0.0959, 0.25, 0.0699], ["Tm", "4c", 0.2123, 0.25, 0.6161], ["Tm", "4c", 0.4263, 0.25, 0.897], ["Cu", "4c", 0.3398, 0.25, 0.2853], ["O", "4c", 0.3991, 0.25, 0.5849], ["O", "8d", 0.0683, 0.5048, 0.6615], ["O", "8d", 0.2278, 0.0029, 0.3582]], "relaxed_in": "PBE0", "starting_structure": "a calculated one from the Materials Project"}, "values": {"electronic_permittivity": 4.14, "static_permittivity": null, "refractive_index": 2.036, "birefringence": 0.051, "lowest_optical_vibration_at_Γ_in_cm⁻¹": null, "highest_vibration_at_Γ_without_the_longitudinal_shift_in_cm⁻¹": null, "highest_vibration_at_Γ_with_the_longitudinal_shift_in_cm⁻¹": null}, "notes_on_the_results": {"notes": ["Our DFT code calculated the response to a field by perturbation theory in PBE0, for the relaxed crystal, in its magnetic order and averaged over that order's domains.", "Electronic permittivity ε∞, with the ions held: 4.22 along a, 4.20 along b and 4.02 along c, with a mean of 4.14. Well below the gap and above the vibrations, the mean gives a refractive index of 2.036, and the birefringence is 0.051.", "Born charges in e, as means over directions, with their range over an element's sites: Ba +2.78, Tm +3.62 to +3.92, Cu +1.76, O −2.58 to −2.35.", "The run for the vibrations at Γ was stopped at our time limit, so neither they nor the static permittivity are given."]}, "run_times": {"this_calculation": ["Our DFT code, PBE0 DFPT Γ-point phonons with their ground state, unfinished (72 atoms, 4 k-points, spin-polarised): 15 h on 32 vCPUs (AMD EPYC).", "Our DFT code, PBE0 single point (72 atoms, 6 k-points, spin-polarised): 4.9 h on 16 vCPUs (Intel Xeon).", "Our DFT code, PBE0 DFPT permittivity and Born charges with their ground state (72 atoms, 6 k-points, spin-polarised): 8.8 h on 32 vCPUs (AMD EPYC).", "Together these used 840 vCPU-hours."]}}